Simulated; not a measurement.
{"formula": "Ca6GaN5", "space_group": "P6_3/mcm", "property": "lattice thermal conductivity", "of": {"temperature_K": 600}, "method": {"name": "the phonons' Boltzmann equation with three-phonon, four-phonon and isotope scattering, and wave-like tunnelling between branches, on forces from r²SCAN", "program": "The DFT code, phono3py 4.13 and FourPhonon 1.3, with our own scripts for the force constants", "known_error": "In our test of r²SCAN near 300 K on 7 crystals with such strongly damped phonons, it was typically a factor of 1.4 from the measured value, and mostly too low."}, "notes": ["The crystal is taken as perfectly ordered, and any mixing of its elements on one kind of site, as in a solid solution, would usually lower the conductivity, and greatly if their masses differ widely.", "The conductivity is a mean over directions, for the perfect lattice as it is at 0 K, whether or not that survives to this temperature.", "The force constants were fitted to the forces in 46 randomly displaced supercells, with Born charges found by perturbation theory with r²SCAN.", "The strongest bonds set the cubic forces' share, which says little of a loosely held atom.", "The carriers' medians are weighted by the heat that each mode carries, and that of the free path needn't be the product of the other two. These medians follow whichever modes still carry the heat, so more scattering can raise them.", "Branches are counted from the lowest at each wavevector.", "The phonons' mesh has 245 wavevectors, and a listed mode's share of the heat is that of all its equivalent wavevectors together. The modes nearest Γ also stand for the longer waves that the mesh misses, so their shares, and those of the lowest frequencies, depend on the mesh. The four-phonon rates are sampled at random, so the lifetime and share of a mode that is scattered mostly that way can be far off.", "Tunnelling between branches is in the conductivity, and is left out of the shares of the heat and of the medians.", "The grains' walls are taken to scatter every phonon. The values by axis within one grain have the bulk crystal's tunnelling.", "An element's sites are numbered in the order in which the structure lists them.", "Wavevectors q are in the reciprocal axes of the conventional cell."], "caution": "Some of these results are doubtful; see the notes after them.", "structure": {"cell": {"a": 6.287, "c": 12.131}, "sites": [["Ca", "12k", 0.4099, 0, 0.1228], ["Ga", "2a", 0, 0, 0.25], ["N", "4d", "1/3", "2/3", 0], ["N", "6g", 0.7036, 0, 0.25]], "relaxed_in": "r²SCAN", "starting_structure": "a calculated one from the Materials Project"}, "values": {"conductivity_W_per_m_K": 2.0, "conductivity_by_axis_W_per_m_K": {"a": 1.9, "b": 1.9, "c": 2.1}, "isotopically_pure_conductivity_W_per_m_K": 2.0, "conductivity_in_100_nm_grains_W_per_m_K": 1.9, "conductivity_by_axis_within_one_100_nm_grain_W_per_m_K": {"a": 1.8, "b": 1.8, "c": 2.0}, "frequency_below_which_heat_is_carried_in_100_nm_grains_cm-1": {"50%": 92, "90%": 242}, "percent_of_heat_by_the_lowest_three_branches_in_100_nm_grains": 40, "lattice_thermal_diffusivity_mm2_per_s": 0.87, "isochoric_heat_capacity_MJ_per_m3_K": 2.28, "heat_carriers": {"median_free_path_nm": 4.0, "median_speed_km_per_s": 3.8, "median_lifetime_ps": 1.0, "percent_of_heat_capacity_that_carries_half_the_heat": 1.9}, "frequency_below_which_heat_is_carried_cm-1": {"50%": 85, "90%": 234}, "percent_of_heat_by_frequency_cm-1": {"0 to 50": 24, "50 to 100": 30, "100 to 150": 21, "150 to 200": 9, "200 to 250": 7, "250 to 300": 3, "300 to 350": 2, "over 350": 3}, "percent_of_heat_by_branch": {"1": 15, "2": 15, "3": 12, "4": 10, "5": 5, "6": 5, "7 to 72": 38}, "modes_that_carry_the_most_heat": [{"branch": 2, "at": "q = (1/7, 0, 1/5)", "equivalent_wavevectors": 12, "frequency_cm-1": 41, "speed_km_per_s": 5.5, "lifetime_ps": 2.6, "percent_of_heat": 4.8}, {"branch": 3, "at": "q = (0, 0, 1/5)", "equivalent_wavevectors": 2, "frequency_cm-1": 40, "speed_km_per_s": 7.2, "lifetime_ps": 11, "percent_of_heat": 4.4}, {"branch": 4, "at": "q = (1/7, 0, 0)", "equivalent_wavevectors": 6, "frequency_cm-1": 62, "speed_km_per_s": 6.8, "lifetime_ps": 2.4, "percent_of_heat": 4.4}, {"branch": 2, "at": "q = (1/7, 0, 0)", "equivalent_wavevectors": 6, "frequency_cm-1": 35, "speed_km_per_s": 4.0, "lifetime_ps": 6.7, "percent_of_heat": 4.0}, {"branch": 4, "at": "q = (1/7, 0, 1/5)", "equivalent_wavevectors": 12, "frequency_cm-1": 63, "speed_km_per_s": 5.8, "lifetime_ps": 1.5, "percent_of_heat": 3.3}, {"branch": 1, "at": "q = (1/7, 0, 1/5)", "equivalent_wavevectors": 12, "frequency_cm-1": 37, "speed_km_per_s": 3.8, "lifetime_ps": 3.2, "percent_of_heat": 3.0}, {"branch": 3, "at": "q = (1/7, 0, 2/5)", "equivalent_wavevectors": 12, "frequency_cm-1": 59, "speed_km_per_s": 4.8, "lifetime_ps": 1.9, "percent_of_heat": 2.1}, {"branch": 1, "at": "q = (1/7, 1/7, 1/5)", "equivalent_wavevectors": 12, "frequency_cm-1": 47, "speed_km_per_s": 5.0, "lifetime_ps": 1.7, "percent_of_heat": 2.1}], "heat_capacity_weighted_anharmonic_linewidth_percent_of_frequency": 7.8, "cubic_forces_at_classical_thermal_displacements_percent_of_harmonic": 24, "four_phonon_percent_of_heat_carrying_phonons_scattering": 26, "tunnelling_percent_of_conductivity": 34}, "ground_state": {"method": "r²SCAN", "program": "dft", "energy_above_hull_meV_per_atom": 0, "magnetic_order": "none"}, "notes_on_the_results": {"notes": ["The conductivity would be 28% higher without four-phonon scattering, and 1% lower in the relaxation-time approximation.", "Our own correction for the longest sound waves, which phono3py's mesh samples poorly, gives 7% of the conductivity.", "Tunnelling isn't calculated again for the mean values without four-phonon scattering, with one isotope of each element and in grains, but is held at 0.68 W/(m K).", "By the fitted force constants, the lowest optical mode at Γ is 54 cm⁻¹, moving the atoms mostly perpendicular to c, with 84% of its kinetic energy on Ca and 16% on N; and the lowest mode of the waves that double the cell, at M, is 9 cm⁻¹, with 77% of its kinetic energy on Ca and 23% on N (15% on N2). Under 40 cm⁻¹ the fit can be off by tens of cm⁻¹, and can hide a weak instability.", "At 600 K its phonons are strongly damped. Heat then also shifts their frequencies, which is left out, and can change the value by a third or more.", "In its harmonic spectrum, by frozen waves, a mode at Γ or on the zone's boundary is too soft, beside the calculation's noise, to be sure of its frequency or that it's real.", "The remaining notes are on the crystal's structure and ground state.", "At its size, the gap in r²SCAN is typically 20 to 40% too narrow, by our tests, and can be under half the real one."]}, "run_times": {"this_property": ["Drawing of randomly displaced supercells: 2 s on 4 vCPUs (Intel Xeon).", "r²SCAN single point, 50 runs: from 15 s (72 atoms, 6 k-points) to 85 s (120 atoms, 3 k-points) on 16 vCPUs, summing to 25 min.", "r²SCAN DFPT permittivity and Born charges with their ground state (24 atoms, 75 k-points, further k-points of its own for the field's response): 40 s on 16 vCPUs (AMD EPYC).", "phono3py and FourPhonon, phonon Boltzmann transport with three-phonon scattering and randomly sampled four-phonon processes, after a fit of force constants to given forces (24 atoms, 245 three-phonon q-points): 4.2 min on 16 vCPUs (AMD EPYC).", "Together these used 7.9 vCPU-hours."]}}